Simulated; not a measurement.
{"formula": "Sc2HfZr", "space_group": "R3m", "property": "electric field gradients and quadrupole couplings", "method": {"name": "r²SCAN", "program": "dft", "known_error": "In our tests on 74 crystals, none a known magnet or with a U, 83 quadrupole couplings lay typically 10% from the measured ones, but small ones can be far off, and in four salts with nearly degenerate d orbitals Fe's Mössbauer splittings were mostly 1.6 to 3 times too large."}, "notes": ["The gradients are for atoms at rest. Vzz is the tensor's principal value of largest size. A coupling is the size of eQVzz/h, for the isotope's tabulated quadrupole moment Q (Stone, IAEA, INDC(NDS)-0833, 2021). A site's number counts its element's sites in the structure's order.", "Spin–orbit coupling is left out, which can move the gradients at and beside Hf. In our tests it moved some heavy elements' by next to nothing, and Bi's in Bi₂Se₃ by over half.", "The gradients are those of the magnetic state, whose order, uneven filling of the orbitals or slight distortion can give a site a gradient or an asymmetry that the structure's symmetry forbids. Where it makes a site's atoms differ, the largest is given. An NQR line leaves out the hyperfine field of that order, which would split it."], "caution": "Some of these results are doubtful; see the notes after them.", "structure": {"cell": {"a": 3.23, "c": 31.332}, "sites": [["Sc", "3a", 0, 0, 0], ["Sc", "3a", 0, 0, 0.1682], ["Hf", "3a", 0, 0, 0.5835], ["Zr", "3a", 0, 0, 0.4187]], "relaxed_in": "r²SCAN", "starting_structure": "a calculated one from the Alexandria database"}, "values": {"sites": {"Sc1": {"Vzz_1e21_V_per_m2": -1.12, "asymmetry": 0.0, "Vzz_axis": "along c", "isotope": "45Sc", "quadrupole_coupling_size_MHz": 5.98, "highest_NQR_line_MHz": 1.28}, "Sc2": {"Vzz_1e21_V_per_m2": -0.09, "asymmetry": 0.0, "Vzz_axis": "along c", "isotope": "45Sc", "quadrupole_coupling_size_MHz": 0.46, "highest_NQR_line_MHz": 0.098}, "Hf": {"Vzz_1e21_V_per_m2": 13.3, "asymmetry": 0.0, "isotope": "177Hf", "quadrupole_coupling_size_MHz": 1085, "highest_NQR_line_MHz": 233}, "Zr": {"Vzz_1e21_V_per_m2": 4.53, "asymmetry": 0.0, "isotope": "91Zr", "quadrupole_coupling_size_MHz": 19.3, "highest_NQR_line_MHz": 5.78}}}, "ground_state": {"method": "r²SCAN", "program": "dft", "energy_above_hull_meV_per_atom": 80, "magnetic_order": "ferromagnetic", "kind_of_order_is_decided_in_this_method": false}, "notes_on_the_results": {"notes": ["At Hf and Zr, a coarser mesh of k-points may change the gradient by up to a quarter, or by 0.04 × 10²¹ V/m² where it is small.", "The remaining notes are on the crystal's structure and ground state.", "The magnetic order is undecided, since the lowest states are too close to rank with confidence. DFT often gives a metal weak moments that the real one lacks, so this one's may not be real."]}, "run_times": {"this_property": ["r²SCAN single point with electric field gradients, 2 runs (4 atoms, spin-polarised): 1.7 min (5,292 k-points) and 2.8 min (11,664 k-points) on 16 vCPUs (Intel Xeon)."]}}